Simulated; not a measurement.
{"formula": "SrMgCu2Ge2", "space_group": "P-3m1", "property": "orbital make-up of the electronic states", "method": {"name": "r²SCAN, with Löwdin's projections of the states", "program": "our DFT code", "known_error": "In our tests on 61 crystals, our DFT code and VASP agreed within 0.05 eV on a centre and 1 point on a share nine times in ten, but another choice of orbitals often changes a share by 10 to 60% of itself, and typically moves a centre by 0.1 eV, or by 0.3 for an early metal's d and 0.7 for a metal's p."}, "notes": ["Our DFT code projects the states on free atoms' orbitals, made orthogonal by Löwdin's method, and our own script averages over energy, so counts and shares are approximate.", "A shell's centre is the mean energy of the middle 80% of its filled states, over all its element's atoms, and its marks are the means around their 10% and 90% points. Its count includes its share of the bonds, so a formally empty shell has one too.", "Energies are from the Fermi level, and states are counted down to −12 eV, or −17 for Ge 4s and Ge 4p. A shell may have gaps between its marks, so its centre is a mean and needn't be a level. Weight in a distant band can pull a mark far out, and the centre too.", "Densities of states are of both spins, and are converged to about 5%, except beside narrow peaks and in dips. Those at the Fermi level are averaged over about 0.1 eV, so beside a steep edge they take in its tail.", "The rest of the states lies in shells that aren't named, such as most elements' outer s, or in no orbital, as between the atoms. Most metals' empty p shells aren't projected on, so their neighbours' counts and shares take in part of that weight.", "The empty d shell of Sr is projected on for the shares, and not for the counts.", "The d shell of Sr is wide enough to take in part of the neighbours' states, so its weight at the Fermi level can be too high."], "values": {"filled_shells": {"Cu 3d": {"electrons_per_atom": 9.7, "centre_eV": -3.4, "lower_mark_eV": -4.2, "upper_mark_eV": -2.5}, "Ge 4s": {"electrons_per_atom": 1.7, "centre_eV": -8.64, "lower_mark_eV": -10.1, "upper_mark_eV": -3.5}, "Ge 4p": {"electrons_per_atom": 3.8, "centre_eV": -2.68, "lower_mark_eV": -5.1, "upper_mark_eV": -0.5}}, "states_at_the_fermi_level_per_eV_per_atom": 0.4, "mean_states_per_eV_per_atom_in_ranges_from_the_fermi_level": {"−1.5 to 0 eV": 0.4, "−0.3 to 0 eV": 0.43, "0 to 0.3 eV": 0.38, "0 to 1.5 eV": 0.26}, "shares_at_the_fermi_level_percent": {"Ge 4p": 56, "Sr 4d": 21, "Cu 3d": 12, "Ge 4s": 2, "the rest": 9}, "states_at_the_fermi_level_per_eV_per_atom_of_its_element": {"Sr 4d": 0.49, "Cu 3d": 0.15, "Ge 4s": 0.021, "Ge 4p": 0.66}}, "structure": {"cell": {"a": 4.234, "c": 7.34}, "sites": [["Sr", "1a", 0, 0, 0], ["Mg", "1b", 0, 0, 0.5], ["Cu", "2d", "1/3", "2/3", 0.3353], ["Ge", "2d", "1/3", "2/3", 0.7095]], "relaxed_in": "r²SCAN", "starting_structure": "a calculated one from the Alexandria database"}, "ground_state": {"method": "r²SCAN", "program": "our DFT code", "energy_above_hull_meV_per_atom": 46, "magnetic_order": "none"}, "notes_on_the_results": {"notes": ["Within 1.5 eV of the Fermi level the density of states, per eV and atom and averaged over about 0.1 eV, is highest (0.59) at the lower end of that range. Within 1.5 eV of the Fermi level it is lowest (0.14) at +1.00 eV."]}, "run_times": {"this_property": ["Our DFT code, r²SCAN single point with density of states, 2 runs (6 atoms, 500 k-points, 2,916-point k-mesh for the density of states): 12 to 13 s each on 16 vCPUs (AMD EPYC).", "Of these, the runs added for the analysis of the shells (methods run: r²SCAN) used 3.5 vCPU-minutes.", "Of these, the runs added for the analysis of the Fermi level (methods run: r²SCAN) used 3.2 vCPU-minutes.", "A calculation may also rest on runs that weren't added for it."]}}